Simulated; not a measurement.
{"formula": "MgInBi", "space_group": "F-43m", "property": "Bader charges", "method": {"name": "r²SCAN+rVV10, with Bader's analysis of the density", "program": "our DFT code", "known_error": "In our tests on over 100 crystals, our DFT code's and VASP's mean charges of an element differed by 0.01 e in the median, and by about 0.3 e at most, in perchlorates, where our DFT code's match a calculation with all the electrons."}, "notes": ["A Bader charge is not an oxidation state: in a salt it's usually smaller, and in an alloy it also counts how the atoms share the space.", "Our own script averages the atoms' charges, and gives any maximum of the density on a bond between two like atoms of a non-metal or metalloid to those atoms.", "Electrons between the atoms, as in an electride, count as an atom's unless the density has a maximum there.", "The values leave out spin–orbit coupling."], "caution": "The crystal's structure or ground state is in some doubt; see the notes after the results.", "structure": {"cell": {"a": 7.022}, "sites": [["Mg", "4a", 0, 0, 0], ["In", "4c", 0.25, 0.25, 0.25], ["Bi", "4d", 0.75, 0.75, 0.75]], "relaxed_in": "r²SCAN+rVV10", "starting_structure": "a calculated one from the Alexandria database"}, "values": {"mean_charges_e": {"Mg": 1.48, "In": -0.28, "Bi": -1.2}, "mean_basin_volumes_Å3": {"Mg": 7.6, "In": 33.4, "Bi": 45.6}}, "ground_state": {"method": "r²SCAN+rVV10", "program": "our DFT code", "energy_above_hull_meV_per_atom": 96, "magnetic_order": "none"}, "notes_on_the_results": {"notes": ["The remaining notes are on the crystal's structure and ground state.", "Another structure of this formula, one from Alexandria in space group Pnma, lies 37 meV per atom below the crystal.", "The ground state's bands, in r²SCAN+rVV10, touch or overlap only slightly, and that functional can close a real gap."]}, "run_times": {"this_property": ["Our DFT code, r²SCAN+rVV10 single point with Bader charges (3 atoms, 432 k-points): 9 s on 4 vCPUs (Intel Xeon)."]}}